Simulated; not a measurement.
{"formula": "MgV2O6", "space_group": "C2/m", "property": "relaxed structure and formation energy", "method": {"name": "r²SCAN", "program": "dft", "known_error": "On oxides and halides in our tests, it missed measured formation enthalpies by 0.07 eV per atom and volumes by 1% on average. Its competing phases and elements may have used one too. Put on one zero, their energies agreed within 0.13 meV per atom in nine of ten, but about one magnetic run in fifty ended in another state."}, "notes": ["DFT took every step of the relaxation. No distortion of lower symmetry was looked for, except any that an order of spins or orbitals brings, so the crystal may be unstable against one.", "The hull is built from a list of measured and predicted phases of these elements, in the same method. Most of those were relaxed by a learned potential and then loosely by DFT, which in a few left the potential's cell as it was.", "In our tests the cohesive energies of 22 transition metals missed by 0.4 eV per atom on average, and a compound carries its elements' errors in proportion.", "A label such as O1 counts that element's sites, in the structure's order.", "The formation energy is relative to hcp Mg, bcc V and O₂ molecules.", "A real form can lie above another if it is made at high pressure or temperature. DFT can also misrank two forms, as r²SCAN puts rutile above anatase, and hcp Co above bcc.", "In our tests on thirteen oxides of pentavalent V, the gap in r²SCAN was from 13% narrower than the measured one to 30% wider, and more often wider."], "caution": "Some of these results are doubtful; see the notes after them.", "values": {"formation_energy_eV_per_atom": -2.663, "energy_above_hull_meV_per_atom": 13, "cohesive_energy_eV_per_atom": 5.78, "band_gap_eV": 3.0, "gap_is_direct": false, "least_direct_gap_eV": 3.01, "density_g_per_cm3": 3.65, "volume_Å3_per_atom": 11.24, "magnetic_order": "none", "dimensions_of_bonding": 3, "is_polar": false, "nearest_neighbours_Å": {"V–O": 1.65, "Mg–O": 2.03}, "neighbours": {"Mg": "6 O (2 at 2.03 and 4 at 2.18 Å) [MgO₆ octahedron, angles 76 to 104°]", "V": "5 O (4 at 1.65 to 1.83 and 1 at 2.14 Å) [distorted VO₅ square pyramid; 1 more O at 2.74 Å]", "O1": "1 V at 1.65 Å and 1 Mg at 2.03 Å", "O2": "3 V (2 at 1.83 and 1 at 2.14 Å, the nearest two 139° apart)", "O3": "1 V at 1.67 Å and 2 Mg at 2.18 Å"}, "shortest_distances_of_other_pairs_Å": {"V–V": 3.21, "Mg–V": 3.4, "Mg–Mg": 3.44}, "lowest_mixture_of_other_formulas": [{"formula": "Mg2V2O7", "space_group": "P2_1/c", "share_of_atoms": 0.611, "formation_energy_eV_per_atom": -2.782, "structure_is_from": "the Materials Project"}, {"formula": "V2O5", "space_group": "P4/n", "share_of_atoms": 0.389, "formation_energy_eV_per_atom": -2.478, "structure_is_from": "our own calculations"}], "energy_above_that_mixture_meV_per_atom": 1}, "measured": ["Measured at an unlisted temperature: a = 9.279 Å, b = 3.502 Å, c = 6.731 Å and β = 111.77° (Ng and Calvo, Canadian Journal of Chemistry 50, 3619, 1972; COD 1522587). The relaxed volume is 0.3% smaller. In the measured cell, the relaxed fractional coordinates put every atom within 0.03 Å of its measured place.", "The measured enthalpy of formation is −2.534 eV per atom, at room temperature, taken here to be of the form with space group C2/m (quoted by Friedrich et al., arXiv:1811.08952, 2018).", "The measured highest Raman-active phonon that isn't an LO mode is 925 cm⁻¹, by Raman spectroscopy, on a powder (Vasić et al., Nanomaterials, 2022).", "The measured isotropic chemical shift of its V atoms is −534 ppm, relative to liquid VOCl₃ (quoted by Truflandier et al., arXiv:cond-mat/0703553, 2007).", "The measured span of the chemical-shift tensor of its V atoms is 511.5 ppm (quoted by Truflandier et al., arXiv:cond-mat/0703553, 2007).", "A measured enthalpy of formation is usually for about 298 K, and from the elements in their standard states. It includes zero-point motion and the heat that the compound and its elements take up from 0 K, which a calculated formation energy leaves out.", "Measured: formation enthalpy -2.5353 eV/atom (298 K).", "Measured: formation enthalpy -2208.3 kJ/mol (298 K).", "Measured: formation enthalpy -2200.5 kJ/mol, or -2.5341 eV/atom (298 K).", "Measured: volume 11.28 Å³/atom (diffraction)."], "structure": {"cell": {"a": 9.327, "b": 3.439, "c": 6.785, "beta": 111.56}, "sites": [["Mg", "2a", 0, 0, 0], ["V", "4i", 0.1953, 0, 0.6597], ["O", "4i", 0.0418, 0, 0.7268], ["O", "4i", 0.3084, 0, 0.4363], ["O", "4i", 0.3489, 0, 0.8853]], "relaxed_in": "r²SCAN", "before_relaxation": {"source": "a calculated one from the Open Quantum Materials Database", "space_group": "P-1", "cell": {"a": 3.546, "b": 4.897, "c": 6.484, "alpha": 68.27, "beta": 75.42, "gamma": 69.23}, "sites": [["Mg", "1a", 0, 0, 0], ["V", "2i", 0.1825, 0.2742, 0.3563], ["O", "2i", 0.0179, 0.665, 0.2898], ["O", "2i", 0.3095, 0.8166, 0.5661], ["O", "2i", 0.3372, 0.2047, 0.1064]]}}, "notes_on_the_results": {"notes": ["The crystal's relaxation began in space group P-1 with 9 atoms in the primitive cell, and ended within 0.03 Å of the higher symmetry of space group C2/m.", "Through its 6 O, Mg shares edges with 2 Mg, and corners with 6 V. Through its 5 O, V shares edges with 2 V, and corners with 3 Mg and 2 V (V–O–V 139°).", "Started from a learned potential's guess instead, DFT relaxes the crystal into another form, which isn't clearly lower.", "The crystal lies 13 meV per atom above another structure of this formula, one built by analogy with a form of NiV₂O₆, in space group C2/c. That structure has a formation energy of −2.676 eV per atom and 13.5 Å³ per atom, and is listed with 18 atoms in its primitive cell. On its own mesh of k-points, that structure's gap is 3.2 eV in r²SCAN.", "The V₂O₅ in the mixture lies 12 meV per atom below a measured form, which is in space group Pmmn (COD 2020756).", "The relaxed crystal is itself among the listed phases, one from the Materials Project, and the Materials Project or the COD lists a sample in its space group.", "No moments survive from a start with parallel spins.", "The band gap is indirect, from a point near k = (0.47, 0.36, 0.34) to a point near k = (0.57, 0.4, −0.59). At their nearest, the two edges' k-points lie 0.14 Å⁻¹ apart. The least direct gap lies at a point near k = (0.51, 0.4, −0.58). Here k is in the reciprocal axes of the conventional cell."]}, "run_times": {"relaxation_and_ground_state": ["The learned potential PET-OMat, first guess at the structure, which DFT may not use (9 atoms): 14 s on 4 vCPUs (AMD EPYC).", "r²SCAN single point, 4 runs (9 atoms): from 11 s (80 k-points, spin-polarised) to 14 s (450 k-points) on 4 vCPUs (AMD EPYC), summing to 51 s.", "r²SCAN relaxation, 2 runs (9 atoms): 13 s (80 k-points, 13 steps) and 15 s (105 k-points, 9 steps) on 16 vCPUs (AMD EPYC).", "r²SCAN relaxation, 2 runs (9 atoms, 64 k-points): 8 s (2 steps) and 14 s (8 steps) on 4 vCPUs (AMD EPYC).", "r²SCAN single point with band energies, 4 runs (9 atoms, 108 k-points): from 7 s (bands at 84 k-points) to 13 s (bands at 180 k-points) on 4 vCPUs (AMD EPYC), summing to 37 s.", "Together these used 16 vCPU-minutes."]}}